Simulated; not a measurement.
{"material": "amorphous SiO₂/largely crystalline HfO₂ with an oxide layer of 50% Li and 50% Sr", "family": "dipole layers between amorphous silica and largely crystalline hafnia", "design": {"dopant": "Sr", "codopant": "Li", "share": 50}, "added_cations_1e14_per_cm2": {"Li": 3.63, "Sr": 3.63}, "method": "Learned potentials made this structure. NEP89 quenched the two films, and PET-MAD relaxed them, and then, with every mass set to 25 u, melted the middle of the stack at 5000 K, held it at 3200 K for 4.5 ps, cooled it to 1400 K in 9 ps and then to 100 K, and relaxed it. r²SCAN at 500 eV (PAW, Γ point, dipole correction) then relaxed it for up to 12 steps, towards 0.12 eV/Å. Atoms tagged 0 stayed where the potentials put them, and those tagged 2 moved as one body. The undoped stacks' and crystalline oxides' values were calculated beforehand in the DFT code, with the same PAW files. A threshold shift is the vacuum step of a blank, which is the same stack with a layer of HfO₂, less this stack's.", "check_against_measurements": "This method missed its check: for six elements, differences between mean shifts were 0.32 V off, where 0.25 was allowed and predicting no change gives 0.44. That supports a large change's direction, and not its size. The other quantities are unchecked. No measured shift was compared for Li. Measured with Sr alone, in other stacks: the most negative of five caps of unknown dose (Kirsch et al., Applied Physics Letters, 2008), whose shifts were 0.25 to 0.6 V in size (Sivasubramani et al., VLSI Symposium 2007).", "limits": "There is no silicon channel, gate metal or fixed charge, and the layer was put at the interface by hand. The potentials have no explicit long-range electrostatics. PET-MAD's energies favour large dipoles more than r²SCAN's do, so it probably exaggerates differences between layers. The slab's free faces can set its gap. The melt's height is fixed by an assumed volume for each oxide, which the added thickness mostly repeats.", "note": "This is one small glass. Its step scatters from glass to glass by 0.6 to 1.2 V, depending on the layer, so only the mean of many is a prediction. A state's shares are as the DFT code divides it among the atoms, and another division would give other shares.", "zero_of_the_shifts": "The blank only adds HfO₂ to HfO₂, which should shift nothing, yet its vacuum step lies 0.26 ± 0.05 V from that of the stack with no layer, for an unknown cause. So the zero of these shifts is unsure by about that much, and those from the blank were mostly more negative than the measured ones.", "threshold_shift_of_all_cells_V": {"mean": -0.884, "standard_error": 0.082, "cells": 128, "mean_from_the_stack_with_no_layer": -0.619}, "r2SCAN": {"vacuum_step_hafnia_less_silica_eV": 0.033, "slab_gap_eV": 4.196, "highest_filled_state_shares": {"O": 0.94, "Si": 0.0, "Hf": 0.04, "Sr": 0.01, "Li": 0.01}, "lowest_empty_state_shares": {"O": 0.69, "Si": 0.26, "Hf": 0.01, "Sr": 0.01, "Li": 0.03}, "threshold_shift_V": -1.372, "largest_force_left_eV_per_angstrom": 0.932, "dopants": {"Li": {"effective_coordination_number": 2.68, "oxygen_bond_angstrom": 1.941, "share_of_its_oxygens_on_Si": 0.73, "share_of_its_oxygens_on_Hf": 0.45}, "Sr": {"effective_coordination_number": 5.75, "oxygen_bond_angstrom": 2.537, "share_of_its_oxygens_on_Si": 0.36, "share_of_its_oxygens_on_Hf": 0.77}}, "Si_O_Si_bridges": 42, "oxygens_on_one_Si": 12, "O_O_bonds": 0}, "structure_from_the_learned_potentials": {"cell_angstrom": [10.5, 10.5, 29.0], "elements": "O Si O O O O Si O O O Si O O O Si O O Si O Si O Si O O O Si O Si Si O Si Si O O O O Si O O O O O Si O O O O O Si Si Si Si O O O O O O O O Si O O Si Si Si O O Si O Si O Hf O O O Hf Hf Hf O O O Hf Hf O O O Hf Hf O O Hf O O O O Hf O O Hf Hf Hf O O O O O O Hf O Hf O O O O O Hf O Hf Hf O Hf O Hf O O O O O O Hf O Hf O O O O O Hf Hf O O O O Sr O Li Li Li Sr Li Sr Sr O O O O O", "tags": "10101111011001011011101010001011110111000010000100101010010000010110110022222221112212211212111112211222112221112121212121212121221122121211121111111111111111", "positions_angstrom": [[10.337, 2.761, 16.029], [9.276, 6.598, 9.17], [2.762, 0.334, 11.624], [2.996, 5.014, 5.453], [7.028, 1.942, 11.545], [1.654, 8.879, 13.068], [2.774, 1.671, 15.369], [2.945, 0.351, 14.339], [1.563, 6.036, 7.184], [8.478, 6.417, 10.585], [1.056, 2.572, 13.135], [9.256, 2.443, 7.737], [2.486, 1.594, 9.177], [6.908, 6.984, 12.681], [8.118, 1.306, 7.626], [0.728, 0.979, 13.26], [4.508, 8.527, 14.156], [5.619, 5.34, 8.724], [4.909, 1.233, 10.371], [3.43, 0.627, 10.184], [1.474, 5.98, 13.562], [3.418, 9.474, 7.707], [4.948, 3.624, 12.05], [8.483, 7.932, 8.651], [6.498, 2.753, 13.922], [4.455, 5.193, 6.156], [5.246, 6.572, 5.793], [1.819, 4.564, 6.52], [9.625, 4.187, 16.081], [4.248, 5.209, 7.814], [7.002, 3.162, 15.423], [1.359, 3.965, 10.467], [0.115, 9.149, 16.003], [0.459, 5.121, 11.213], [0.328, 7.123, 9.116], [7.496, 4.453, 12.109], [2.008, 10.404, 13.017], [2.903, 4.53, 10.43], [0.644, 3.569, 9.024], [4.739, 2.2, 7.87], [10.146, 8.079, 6.742], [4.772, 8.794, 7.131], [8.01, 5.98, 12.104], [6.522, 4.073, 8.205], [7.016, 1.912, 6.592], [3.622, 9.763, 9.31], [6.17, 6.789, 8.252], [6.763, 9.871, 10.874], [5.922, 2.996, 7.114], [5.887, 7.631, 6.878], [6.52, 0.844, 10.416], [8.675, 8.676, 7.226], [2.238, 2.85, 14.267], [8.685, 10.321, 7.275], [1.457, 2.766, 11.564], [0.257, 4.085, 6.417], [2.465, 3.141, 7.041], [9.344, 6.12, 13.049], [2.119, 8.528, 7.56], [7.323, 1.287, 9.041], [10.026, 3.853, 7.87], [3.101, 0.407, 6.974], [5.366, 3.873, 5.854], [6.498, 3.207, 12.354], [0.922, 7.451, 7.623], [0.243, 5.286, 12.854], [10.378, 5.617, 16.012], [9.201, 5.213, 8.271], [4.225, 4.896, 11.331], [5.359, 5.427, 10.281], [3.167, 1.871, 7.722], [7.318, 8.254, 6.388], [9.715, 2.376, 22.018], [8.36, 9.38, 23.478], [3.109, 5.876, 23.488], [8.359, 5.876, 23.48], [9.728, 5.875, 22.011], [7.058, 4.124, 23.117], [9.727, 9.377, 22.009], [9.521, 9.136, 19.816], [1.844, 1.348, 16.631], [6.981, 5.898, 18.717], [1.813, 7.626, 23.118], [7.064, 7.627, 23.109], [4.005, 6.052, 12.423], [8.301, 0.64, 21.528], [5.91, 2.378, 23.546], [5.236, 6.834, 13.998], [0.294, 5.887, 18.216], [3.051, 4.118, 21.537], [4.131, 4.236, 17.856], [1.805, 0.628, 23.125], [1.393, 4.206, 17.965], [4.199, 9.292, 19.908], [6.768, 2.836, 18.897], [4.284, 7.577, 17.744], [5.236, 2.543, 17.615], [0.657, 2.376, 23.547], [5.58, 4.124, 21.733], [8.141, 7.534, 19.44], [2.871, 4.179, 19.444], [4.475, 5.876, 22.015], [0.332, 4.124, 21.735], [5.92, 5.881, 23.538], [10.468, 3.748, 13.395], [9.503, 2.633, 19.754], [3.064, 7.628, 21.534], [5.579, 0.63, 21.733], [4.463, 2.378, 22.024], [1.782, 2.164, 19.407], [3.106, 0.635, 19.471], [4.143, 5.904, 19.904], [5.921, 9.375, 23.539], [6.463, 6.658, 15.641], [5.59, 7.628, 21.721], [4.269, 2.036, 15.786], [7.058, 0.629, 23.116], [6.852, 8.996, 19.18], [4.475, 9.378, 22.017], [0.158, 9.182, 17.993], [3.101, 2.379, 23.506], [2.939, 7.541, 19.404], [8.302, 4.117, 21.529], [0.31, 2.402, 18.055], [0.668, 5.88, 23.542], [1.854, 9.604, 19.034], [3.109, 9.379, 23.489], [4.237, 2.451, 19.829], [0.331, 0.631, 21.734], [3.05, 0.64, 21.538], [8.058, 4.198, 19.41], [8.279, 4.134, 15.189], [1.806, 4.123, 23.124], [8.352, 2.378, 23.497], [3.975, 5.95, 15.403], [0.342, 7.627, 21.725], [9.335, 7.494, 17.818], [8.315, 7.628, 21.524], [5.42, 9.243, 17.9], [5.251, 5.848, 17.009], [1.516, 7.448, 17.779], [0.667, 9.374, 23.54], [6.482, 9.44, 16.351], [9.447, 5.841, 19.878], [7.987, 0.687, 19.153], [4.602, 0.592, 18.018], [2.679, 4.818, 14.576], [7.057, 8.189, 10.517], [2.351, 7.258, 12.391], [5.615, 0.213, 14.532], [0.077, 0.611, 15.849], [2.145, 7.901, 15.291], [8.749, 7.563, 15.412], [6.956, 1.83, 16.321], [1.657, 5.924, 19.76], [9.981, 0.585, 17.82], [5.995, 4.073, 16.298], [9.254, 4.217, 17.735]]}, "structure_after_r2SCAN": {"cell_angstrom": [10.5, 10.5, 29.0], "elements": "O Si O O O O Si O O O Si O O O Si O O Si O Si O Si O O O Si O Si Si O Si Si O O O O Si O O O O O Si O O O O O Si Si Si Si O O O O O O O O Si O O Si Si Si O O Si O Si O Hf O O O Hf Hf Hf O O O Hf Hf O O O Hf Hf O O Hf O O O O Hf O O Hf Hf Hf O O O O O O Hf O Hf O O O O O Hf O Hf Hf O Hf O Hf O O O O O O Hf O Hf O O O O O Hf Hf O O O O Sr O Li Li Li Sr Li Sr Sr O O O O O", "tags": "10101111011001011011101010001011110111000010000100101010010000010110110022222221112212211212111112211222112221112121212121212121221122121211121111111111111111", "positions_angstrom": [[10.256, 2.147, 15.569], [9.276, 6.598, 9.17], [2.774, 0.254, 11.577], [2.996, 5.014, 5.453], [6.979, 1.835, 11.537], [1.513, 8.616, 12.603], [2.727, 1.233, 15.146], [2.594, -0.103, 14.176], [1.563, 6.036, 7.184], [8.418, 6.472, 10.566], [0.993, 2.329, 12.964], [9.256, 2.443, 7.737], [2.486, 1.594, 9.177], [6.881, 6.768, 12.829], [8.118, 1.306, 7.626], [0.55, 0.761, 12.861], [4.5, 8.353, 14.611], [5.619, 5.34, 8.724], [4.906, 1.199, 10.331], [3.419, 0.618, 10.166], [1.46, 5.744, 13.374], [3.418, 9.474, 7.707], [4.83, 3.599, 11.781], [8.483, 7.932, 8.651], [6.198, 2.833, 13.712], [4.455, 5.193, 6.156], [5.246, 6.572, 5.793], [1.819, 4.564, 6.52], [9.656, 3.634, 15.599], [4.248, 5.209, 7.814], [6.943, 2.959, 15.156], [1.356, 3.954, 10.439], [-0.079, 8.773, 15.497], [0.329, 5.012, 11.128], [0.328, 7.123, 9.116], [7.424, 4.359, 11.794], [1.797, 10.15, 12.759], [2.82, 4.672, 10.332], [0.644, 3.569, 9.024], [4.739, 2.2, 7.87], [10.146, 8.079, 6.742], [4.772, 8.794, 7.131], [7.943, 5.866, 12.041], [6.522, 4.073, 8.205], [7.016, 1.912, 6.592], [3.622, 9.763, 9.31], [6.17, 6.789, 8.252], [6.726, 9.803, 10.834], [5.922, 2.996, 7.114], [5.887, 7.631, 6.878], [6.501, 0.786, 10.377], [8.675, 8.676, 7.226], [2.115, 2.459, 14.151], [8.685, 10.321, 7.275], [1.571, 2.733, 11.477], [0.257, 4.085, 6.417], [2.465, 3.141, 7.041], [9.282, 5.918, 12.975], [2.119, 8.528, 7.56], [7.323, 1.287, 9.041], [10.026, 3.853, 7.87], [3.101, 0.407, 6.974], [5.366, 3.873, 5.854], [6.362, 3.191, 12.161], [0.922, 7.451, 7.623], [0.168, 5.076, 12.777], [10.503, 5.008, 15.544], [9.201, 5.213, 8.271], [4.151, 4.965, 11.241], [5.323, 5.531, 10.252], [3.167, 1.871, 7.722], [7.318, 8.254, 6.388], [9.608, 1.855, 21.428], [8.253, 8.859, 22.888], [3.002, 5.355, 22.898], [8.252, 5.355, 22.89], [9.62, 5.354, 21.421], [6.951, 3.603, 22.527], [9.62, 8.856, 21.419], [9.321, 8.637, 19.244], [2.054, 0.957, 16.575], [6.808, 5.347, 18.388], [1.706, 7.105, 22.528], [6.958, 7.106, 22.519], [3.945, 6.113, 12.32], [8.194, 0.119, 20.938], [5.803, 1.857, 22.956], [5.111, 6.6, 14.061], [0.189, 5.392, 17.696], [2.944, 3.598, 20.947], [3.9, 3.639, 17.281], [1.698, 0.107, 22.535], [1.223, 3.647, 17.465], [4.02, 8.841, 19.396], [6.683, 2.266, 18.439], [4.063, 7.221, 17.213], [5.151, 2.006, 17.178], [0.55, 1.855, 22.958], [5.473, 3.603, 21.143], [7.965, 7.025, 18.87], [2.678, 3.615, 18.886], [4.368, 5.356, 21.426], [0.224, 3.603, 21.145], [5.812, 5.36, 22.948], [10.393, 3.504, 13.205], [9.38, 2.086, 19.245], [2.957, 7.108, 20.944], [5.472, 0.109, 21.143], [4.356, 1.857, 21.435], [1.668, 1.684, 19.057], [3.074, 0.074, 18.795], [4.126, 5.401, 19.179], [5.814, 8.854, 22.949], [6.204, 6.589, 15.797], [5.483, 7.107, 21.132], [4.292, 1.547, 15.268], [6.951, 0.108, 22.527], [6.657, 8.349, 18.284], [4.368, 8.857, 21.427], [-0.027, 8.692, 17.506], [2.994, 1.858, 22.916], [2.816, 7.169, 18.811], [8.195, 3.596, 20.939], [0.224, 1.838, 17.683], [0.561, 5.359, 22.952], [1.696, 9.136, 18.459], [3.002, 8.858, 22.9], [4.162, 1.882, 19.151], [0.224, 0.11, 21.144], [2.943, 0.119, 20.949], [7.974, 3.643, 18.869], [8.283, 3.769, 14.753], [1.7, 3.602, 22.534], [8.245, 1.857, 22.907], [3.93, 5.49, 15.151], [0.235, 7.106, 21.135], [9.196, 6.96, 17.267], [8.208, 7.108, 20.934], [5.534, 8.66, 16.652], [5.025, 5.382, 17.112], [1.327, 7.013, 17.242], [0.56, 8.853, 22.951], [6.98, 9.261, 15.514], [9.329, 5.334, 19.308], [7.725, 0.088, 18.603], [4.723, -0.05, 17.384], [2.399, 4.454, 14.735], [7.144, 8.183, 10.277], [2.158, 6.978, 12.044], [5.813, 0.094, 13.934], [-0.544, 0.161, 15.42], [2.01, 7.65, 14.946], [8.534, 7.31, 14.956], [6.918, 1.499, 15.815], [1.605, 5.427, 19.163], [9.805, 0.088, 17.334], [6.074, 3.805, 16.195], [9.152, 3.711, 17.204]]}, "run_times": ["melt and quench of 2 cells with the learned potential PET-MAD, 64 runs (158 atoms): 2,682 to 5,552 s each on 4 vCPUs (AMD EPYC, Intel Xeon).", "r²SCAN relaxation, 128 runs (158 atoms): 75 to 1,528 s each on 16 vCPUs (AMD EPYC, Intel Xeon).", "HSE06 single point, 4 runs (158 atoms): 374 to 922 s each on 16 vCPUs (AMD EPYC, Intel Xeon)."]}